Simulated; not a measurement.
{"formula": "La2Zr2O7", "space_group": "Fd-3m", "property": "the elastic constants, and the bulk, shear and Young's moduli, in HSE06+D3", "method": {"name": "small strains in HSE06, starting from the crystal as relaxed in HSE06+D3", "program": "dft", "run_in": "HSE06+D3", "as_run": ["The DFT code strained the relaxed crystal in HSE06+D3. Its stresses are corrected for a coarse k-mesh by runs of r²SCAN+rVV10."], "in_general": "The crystal is relaxed in HSE06, with D3 dispersion if its ground state is in HSE06+D3 or has layers, chains or molecules, and strained slightly along each independent direction, in its magnetic order. Each cell's atoms are relaxed on a coarse k-mesh, and r²SCAN's change of stress on a fine one corrects for that, except in magnetic, correlated or nearly gapless insulators. The moduli are Hill's means at 0 K. The DFT code relaxes the crystal and each strained cell's atoms, and gives the stresses. Our own scripts combine them and fit the constants."}, "notes": ["The DFT code strained the relaxed crystal in HSE06+D3. Its stresses are corrected for a coarse k-mesh by runs of r²SCAN+rVV10."], "values": {"bulk_modulus_in_HSE06+D3_in_GPa": 180, "shear_modulus_in_HSE06+D3_in_GPa": 95, "Young's_modulus_in_HSE06+D3_in_GPa": 243}, "structure": {"origin_choice": 2, "cell": {"a": 10.701}, "sites": [["La", "16c", 0, 0, 0], ["Zr", "16d", 0.5, 0.5, 0.5], ["O", "8a", 0.125, 0.125, 0.125], ["O", "48f", 0.4178, 0.125, 0.125]], "relaxed_in": "HSE06+D3", "starting_structure": "a measured one from the Crystallography Open Database"}, "notes_on_the_results": {"notes": ["Elastic constants in GPa (atoms relaxed under strains of about 1%): C₁₁ = 298, C₁₂ = 121, C₄₄ = 100.", "A polycrystal, by Hill's mean: bulk modulus 180 GPa, shear modulus 95.2 GPa, Young's modulus 243 GPa, Poisson's ratio 0.27.", "Held at HSE06+D3's lattice and not its own, and with its atoms relaxed, r²SCAN+rVV10 gives a bulk modulus of 191 GPa and a shear modulus of 93.3 GPa."]}, "run_times": {"this_calculation": ["r²SCAN+rVV10 relaxation in a fixed cell for the elastic constants, 3 runs (22 atoms, 4×4×4 k-mesh, 3 steps): 9 to 14 s each on 16 vCPUs, summing to 35 s.", "HSE06+D3 relaxation in a fixed cell for the elastic constants, 2 runs (22 atoms, 2×2×2 k-mesh, 3 steps): 16 to 24 s each on 16 vCPUs (AMD EPYC).", "r²SCAN+rVV10 single point for the elastic constants, 4 runs (22 atoms): from 4 s (2×2×2 k-mesh) to 13 s (4×4×4 k-mesh) on 4 vCPUs (AMD EPYC), summing to 30 s.", "Together these used 22 vCPU-minutes."]}}